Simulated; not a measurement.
{"formula": "YAu7Zn5", "space_group": "Imm2", "property": "optical response and colour of a metal", "method": {"name": "r²SCAN", "program": "dft", "known_error": "In our tests on 21 metals, its reflectance near 633 nm missed the measured one by 4 percentage points in the median, but by 19 to 28 in copper, TiN and AuAl₂, and in an earlier test by 38 in VN."}, "notes": ["The spectrum is that of independent particles, without local fields or spin–orbit coupling. The free electrons' damping isn't calculated, but taken as 0.1 eV. The transitions between bands are smeared by 0.1 eV, and their lifetimes, which would smooth peaks and dips, are left out.", "A reflectance is a flat surface's at normal incidence, and the colour is that of its mirror reflection in daylight. They and ε are means over polarisations. The film is free-standing and has that mean ε, and the sunlight is AM1.5G. The sphere is far smaller than the wavelength, and a value for a range is a mean over photon energy.", "r²SCAN puts the filled d bands of Au too high, so any transitions from them begin too low, in a true metal by some tenths of an eV.", "The lowest plasmon is taken as the first energy at which ε₁ rises through zero with an ε₂ under 2, or under 5 if that zero is sharp."], "values": {"unscreened_plasma_energy_of_free_electrons_eV": 5.06, "least_unscreened_plasma_energy_over_polarisations_eV": 4.86, "polarisation_of_plasmon_and_onset": "none, as they are those of the mean ε", "lowest_plasmon_eV": null, "interband_onset_eV": null, "reflectance_percent": {"450 nm": 65, "550 nm": 71, "633 nm": 73, "650 nm": 74}, "permittivity_at_633_nm": {"ε1": -17, "ε2": 17}, "interband_ε2": {"0.5 eV": 131, "0.75 eV": 90, "1 eV": 56, "1.25 eV": 36, "1.5 eV": 31, "2 eV": 16, "3 eV": 7.3, "5 eV": 5.2}, "plasmonic_quality_−ε1/ε2_at_633_nm": 0.98, "colour_CIELAB": {"L*": 87, "a*": -1, "b*": 4, "C*": 4}, "sunlight_absorbed_by_an_opaque_piece_percent": 26, "daylight_through_a_10_nm_film_percent": 25, "width_of_hyperbolic_range_eV": 0.0, "absorption_of_a_small_sphere_in_water_um2_per_um3": {"400 to 700 nm": 19, "700 to 1350 nm": 2.8}, "mean_interband_ε2_from_800_to_2500_nm": 64}, "structure": {"cell": {"a": 5.228, "b": 9.299, "c": 9.084}, "sites": [["Y", "2a", 0, 0, 0], ["Au", "2a", 0, 0, 0.3319], ["Au", "2a", 0, 0, 0.6593], ["Au", "2b", 0, 0.5, 0.2821], ["Au", "4d", 0, 0.3088, 0.5217], ["Au", "4d", 0, 0.3387, 0.0045], ["Zn", "2b", 0, 0.5, 0.7445], ["Zn", "8e", 0.2483, 0.2505, 0.2641]], "relaxed_in": "r²SCAN", "starting_structure": "a calculated one from the Alexandria database"}, "ground_state": {"method": "r²SCAN", "program": "dft", "energy_above_hull_meV_per_atom": 15, "magnetic_order": "none"}, "notes_on_the_results": {"notes": ["The free electrons' plasma energy is 5.06 eV (5.1 along a, 4.9 along b and 5.2 along c). The mean ε₁ first rises through zero at 7.27 eV, but with an ε₂ of 2.8 that is too damped to count as a plasmon. With such a loss a zero counts only if its width is under a fifth of its energy, and this one's width is 3.20 eV. The mean ε has no plasmon up to 22 eV.", "Up to 8 eV, the mean ε₂ of the transitions between bands has a local peak of 8.1 at 4.0 eV. It is already over 1 at 0.3 eV, the lowest energy that is looked at, so no onset is given.", "At 633 nm, depending on the polarisation, it reflects 74% along a, 70% along b and 76% along c, a contrast of 7 points by the unrounded values.", "Between 0.5 and 5 eV, a small sphere of it in water absorbs with its most prominent peak at 3.38 eV, where its cross-section for each volume is 57 μm² per μm³ and ε is −2.6 + 5.6i for the polarisation that absorbs most. By 5 eV that cross-section has risen further, to 100. The sphere's plasmon needs ε₁ near −3.5 and a small ε₂.", "From 7.21 eV to 7.41 eV, ε₁ is negative for one polarisation and positive for another, and that is the widest of several such stretches. But to count as hyperbolic it has to be larger in size than ε₂ in both, and no such range is 0.05 eV wide. Within that stretch it comes nearest at 7.28 eV, where ε is 0.15 + 2.7i along a, 0.08 + 2.8i along b and −0.17 + 2.9i along c."]}, "run_times": {"this_property": ["r²SCAN single point with independent-particle optics (13 atoms, 320 k-points, 80-point k-mesh for the optics, 175 bands, k·p interpolation between the k-points): 2.4 min on 4 vCPUs (AMD EPYC)."]}}